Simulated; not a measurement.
{"fragment": "CH3CHNCH3", "formula": "C3H7N", "face": "MnP-type RhSi(011)", "about": "Part of a network of reactions for the thermal atomic layer deposition of RhSi on itself. The slab was cut from the crystal at rev-vdW-DF2's lattice (a = 5.570, b = 3.107, c = 6.393 Å), and is 7.0 Å thick, with its lowest 50% of atoms held and Si outermost. In rev-vdW-DF2 it had the lowest surface energy of 38 endings of 9 low-index faces that aren't polar, each in its smallest cell, at chemical potentials midway between those of the film's equilibria with its two neighbouring solids. In rev-vdW-DF2's tests of this slab with Cl, CO and an adatom, a finer k-mesh than the energies' moved an energy of adsorption by up to 0.02 eV (1.2%), and more held layers by 0.05 eV (3.8%), where the percentages are of those energies' mean size. The film is taken to be this form of the crystal, though it may grow in another, or be amorphous.", "method": "Plane-wave PAW DFT. rev-vdW-DF2 made the structures and vibrations, from starts that learned potentials proposed, and r²SCAN+rVV10, optB88-vdW and RPBE are single points on those structures. optB88-vdW is close kin to rev-vdW-DF2, so their agreement shows little, and RPBE has no dispersion, so it binds large fragments too weakly. A star marks what is adsorbed. Each fragment is alone in its cell on a clean face, where a film that grows is crowded and rough. Energies are electronic, with no zero-point energy unless they say so. The slab is Rh48Si48, with its lowest 48 atoms held, in a cell of 1.58 nm² by 25 Å, with a dipole correction. Its k-mesh is 2×2 shifted for structures and 2×2 shifted for energies, which are extrapolated from a Gaussian smearing of 0.2 eV. Each energy had a search for lower electronic states. rev-vdW-DF2's also tested for a magnet, and the other methods have spin only where it found one. Free molecules and solids were relaxed in rev-vdW-DF2 too, in cells and meshes of their own, and each method has one cutoff for them and the slab. Atoms count as bonded within 1.22 times the sum of their covalent radii plus 0.1 Å, and hollows of different stacking aren't told apart. Wavenumbers are with the slab held still, so by the reduced mass the stretch of a bond to one of its atoms is too low, by up to about half where that atom is much the lighter.", "search": "The learned potential PET-MAD relaxed 112 starts, which were made by docking it at random sites. It then tried 64 changes to the lowest. Another learned potential relaxed 144 more starts. DFT relaxed 3 of the proposed structures.", "known_errors": ["Against 9 binding energies of H, O and small molecules on Ru, Rh and Ir, derived from measurements, the mean absolute error was 0.33 eV (29% of the mean size) in rev-vdW-DF2, 0.49 (43%) in r²SCAN+rVV10, 0.33 (29%) in optB88-vdW and 0.29 (25%) in RPBE. In rev-vdW-DF2, all of them were too strong. RPBE's error is mostly that of NH₃ and two alkanes, which it binds too weakly or not at all. In rev-vdW-DF2, 7 differences between them of over 0.2 eV (0.61 on average) were 25% off, and 100% had the right sign. So rev-vdW-DF2 missed our pass mark (0.2 eV and 25%, with differences under 50% off and 85% right in sign). Trends between faces are barely tested. No measured case had a halogen, a precursor or a large ligand, or was on Mo or a compound.", "A random 75 early fragments were searched again, about three times as hard and from another seed. In rev-vdW-DF2 that found a state over 0.1 eV lower (3% of a mean formation energy) in 6 of them, by at most 0.8 eV. The larger ones among them had had about 50 to 65 starts on PET-MAD, where later ones have 112."], "adsorption_energy_eV": {"reaction": "CH3CHNCH3(g) → CH3CHNCH3*", "rev-vdW-DF2": -1.58, "r²SCAN+rVV10": -1.77, "optB88-vdW": -1.62, "RPBE": -0.63, "range": "1.14 eV, 81% of their mean size (0.19 eV without RPBE)", "signs": "agree"}, "formation_energy_eV": {"reaction": "3 CH4(g) + NH3(g) → CH3CHNCH3* + 4 H2(g)", "rev-vdW-DF2": 1.88, "r²SCAN+rVV10": 2.13, "optB88-vdW": 1.79, "RPBE": 3.17, "range": "1.38 eV, 62% of their mean size (0.34 eV without RPBE)", "signs": "agree"}, "desorption": {"about": "Whole, by detailed balance with an ideal gas, assuming that every collision sticks with no barrier, on 15 sites a nm². It may react sooner. The adsorbate's atoms vibrate harmonically on a rigid slab, with imaginary modes and those under 50 cm⁻¹ raised to that, which understates the entropy of what is loosely bound.", "°C": [200, 300, 400], "rev-vdW-DF2_zero_point_change_on_adsorbing_eV": 0.05, "free_energy_of_adsorption_at_10_Pa_eV": {"rev-vdW-DF2": [-0.27, -0.01, 0.24], "r²SCAN+rVV10": [-0.46, -0.2, 0.05], "optB88-vdW": [-0.31, -0.05, 0.2], "RPBE": [0.68, 0.94, 1.19]}, "log10_rate_constant_per_s": {"rev-vdW-DF2": [1.2, 3.9, 5.8], "r²SCAN+rVV10": [-0.9, 2.2, 4.3], "optB88-vdW": [0.7, 3.5, 5.5], "RPBE": [11.3, 12.2, 12.9], "range": [12.2, 10.0, 8.6], "range_without_RPBE": [2.1, 1.7, 1.5]}}, "in_rev-vdW-DF2": {"bonded": "N to 1 Si", "bonds_to_the_slab_Å": {"N7–Si(s)": [1.91]}, "own_bonds_Å": {"C1–C5": 1.48, "C5–N7": 1.29, "N7–C8": 1.47}, "bader_charge_e": -0.13, "bader_charges_e": {"C1": -0.01, "C5": 0.63, "N7": -1.38, "C8": 0.29}, "work_function_eV": {"clean": 4.84, "with_it": 3.9}, "largest_move_of_a_slab_atom_Å": 0.14, "wavenumbers_cm-1": "53 66 71 141 170 184 239 254 374 402 547 770 892 1027 1045 1073 1097 1147 1320 1368 1381 1390 1406 1407 1438 1593 2823 2891 2928 2998 3009 3030 3041", "poses_and_their_eV_above_it_on_the_structures_mesh": [["N to 1 Si", 0.0], ["N to 1 Si", 0.02]], "structure_Å": "C1 0.00 0.00 2.60; H2 -0.75 -0.58 2.02; H3 -0.46 0.39 3.52; H4 0.27 0.85 1.94; C5 1.18 -0.83 2.91; H6 1.46 -1.00 3.96; N7 1.94 -1.38 2.02; C8 3.10 -2.19 2.45; H9 3.16 -2.19 3.55; H10 4.01 -1.76 2.02; H11 2.99 -3.21 2.06; Si(s) 1.67 -1.23 0.14"}, "run_times": ["a search for a fragment's poses with the learned potential PET-MAD (107 atoms): 723 s on 16 vCPUs (AMD EPYC).", "relaxations with a learned potential, and not DFT (107 atoms): 34 s on one shared H100.", "rev-vdW-DF2 relaxation of a slab, 4 runs (96 to 107 atoms): 34 to 320 s each on 16 vCPUs (AMD EPYC, Intel Xeon).", "rev-vdW-DF2 single point on a slab, with a search for lower electronic states, 3 runs (96 to 107 atoms): 30 to 764 s each on 16 vCPUs (AMD EPYC, Intel Xeon).", "r²SCAN+rVV10 single point on a slab, with a search for lower electronic states, 2 runs (96 to 107 atoms): 138 to 178 s each on 16 vCPUs (AMD EPYC).", "optB88-vdW single point on a slab, with a search for lower electronic states, 2 runs (96 to 107 atoms): 26 to 70 s each on 16 vCPUs (AMD EPYC, Intel Xeon).", "RPBE single point on a slab, with a search for lower electronic states, 2 runs (96 to 107 atoms): 19 to 48 s each on 16 vCPUs (AMD EPYC).", "rev-vdW-DF2 force constants of an adsorbate by finite differences in the DFT code, 2 runs (107 atoms): 1,248 to 2,167 s each on 16 vCPUs (Intel Xeon)."]}